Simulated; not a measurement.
{"formula": "La8CoRuRh2", "space_group": "P2/m", "property": "Mössbauer parameters", "of": {"nucleus": "99Ru"}, "method": {"name": "r²SCAN", "program": "dft", "known_error": "In our tests its isomer shifts missed 11 measured ones by 0.06 mm/s on average, of a range of 1.9."}, "notes": ["The parameters are for atoms at rest. Velocities are for the γ ray of 89.4 keV. The coupling is eQVzz, for the excited level's tabulated quadrupole moment Q of +231 mb (Stone, IAEA, INDC(NDS)-0833, 2021).", "The isomer shift is against Ru metal, from the density at the nucleus by a straight line that is fitted to the measured shifts of 11 sites. Four of those are complex ions, which we calculated in salts of our own choice. We haven't compared this nucleus's calculated couplings with measured ones.", "The remaining notes are on the crystal's structure and ground state.", "r²SCAN puts the magnetic metals Cr, Fe and Co too low in energy beside many of their compounds, so one that has been made can seem unstable, most of all where that element is among its competing phases."], "structure": {"cell": {"a": 6.724, "b": 8.476, "c": 6.755, "beta": 89.74}, "sites": [["La", "2m", 0.2807, 0, 0.3194], ["La", "2n", 0.2807, 0.5, 0.3218], ["La", "4o", 0.2079, 0.2446, 0.8272], ["Co", "1a", 0, 0, 0], ["Ru", "1b", 0, 0.5, 0], ["Rh", "2l", 0.5, 0.2483, 0.5]], "relaxed_in": "r²SCAN", "starting_structure": "a calculated one from the Alexandria database"}, "values": {"sites": {"Ru": {"isomer_shift_mm_per_s": 0.4, "quadrupole_coupling_mm_per_s": 0.31, "Vzz_1e21_V_per_m2": 4.03, "asymmetry": 0.32, "Vzz_axis": "along b"}}}, "ground_state": {"method": "r²SCAN", "program": "dft", "energy_above_hull_meV_per_atom": 51, "magnetic_order": "none"}, "notes_on_the_results": {"notes": ["By Löwdin's projections, Ru's d orbitals hold 7.57 electrons, and dxy + dx²−y² − (dxz + dyz)/2 − dz² is −0.01, with z along the axis of Vzz. These counts move charge from anions to cations, so they compare only between sites with like neighbours, and to about 0.03 electron. A positive imbalance makes Vzz more positive, but uneven p orbitals, which aren't counted, often outweigh it."]}, "run_times": {"this_property": ["r²SCAN single point with electric field gradients, 2 runs (12 atoms): 18 s (240 k-points) and 23 s (490 k-points) on 16 vCPUs (AMD EPYC).", "r²SCAN single point (12 atoms, 240 k-points): 27 s on 16 vCPUs (AMD EPYC).", "Together these used 18 vCPU-minutes."]}}